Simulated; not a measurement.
{"material": "amorphous SiO₂/largely crystalline HfO₂ with an oxide layer of 50% Nd and 50% Sc, at 3.6×10¹⁴ cations/cm²", "family": "thinner and thicker dipole layers between amorphous silica and largely crystalline hafnia", "design": {"dopant": "Sc", "codopant": "Nd", "share": 50, "cations": 4}, "added_cations_1e14_per_cm2": {"Nd": 1.81, "Sc": 1.81}, "method": "Learned potentials made this structure. NEP89 quenched the two films, and PET-MAD relaxed them, and then, with every mass set to 25 u, melted the middle of the stack at 5000 K, held it at 3200 K for 4.5 ps, cooled it to 1400 K in 9 ps and then to 100 K, and relaxed it. r²SCAN in our DFT code at 500 eV (PAW, Γ point, dipole correction) then relaxed it for up to 12 steps, towards 0.12 eV/Å. Atoms tagged 0 stayed where the potentials put them, and those tagged 2 moved as one body. The undoped stacks' and crystalline oxides' values were calculated beforehand in our DFT code, with the same PAW files. A threshold shift is the vacuum step of a blank, which is the same stack with a layer of HfO₂, less this stack's. The learned potential is poor for open 4f shells, so it melted La in place of Nd, and only the DFT relaxation tells the two apart. There Nd is trivalent, with its 4f electrons held in the core, so their levels are left out of the gap. The blank's layer has as many cations as this one. What HSE06 adds to the blank is taken from a blank with eight. No cell was tested for whether bonds still join the silica to the hafnia.", "check_against_measurements": "At this dose the method failed its check. With La, Al and Y, mean shifts from the blank were 0.165 V off, where predicting no shift gives 0.166, though the three came out in the measured order. From the stack with no layer, which wasn't the check's zero, they were 0.05 V off. The measured values were interpolated or scaled from other doses, and the other elements and quantities are unchecked at this one. No measured shift was compared for Nd. Measured with Sc alone, in other stacks: −0.05 V for a whole film of its oxide, with fixed charge taken out (Adachi et al., ECS Transactions 11(4), 157, 2007).", "limits": "There is no silicon channel, gate metal or fixed charge, and the layer was put at the interface by hand. The potentials have no explicit long-range electrostatics. PET-MAD's energies favour large dipoles more than r²SCAN's do, so it probably exaggerates differences between layers. The slab's free faces can set its gap. The melt's height is fixed by an assumed volume for each oxide, which the added thickness mostly repeats.", "note": "This is one small glass. Its step scatters from glass to glass by 0.6 to 1.2 V, depending on the layer, so only the mean of many is a prediction. A state's shares are as our DFT code divides it among the atoms, and another division would give other shares.", "caution": "Some of these results are doubtful; see the notes after them.", "zero_of_the_shifts": "The blank only adds HfO₂ to HfO₂, which should shift nothing, yet its vacuum step lies 0.21 ± 0.05 V from that of the stack with no layer, for an unknown cause. So the zero of these shifts is unsure by about that much, and those from the blank were mostly more negative than the measured ones.", "threshold_shift_of_all_cells_V": {"mean": -0.239, "standard_error": 0.07, "cells": 127, "mean_from_the_stack_with_no_layer": -0.028}, "r2SCAN": {"vacuum_step_hafnia_less_silica_eV": -0.633, "slab_gap_eV": 4.361, "highest_filled_state_shares": {"Si": 0.0, "O": 0.96, "Hf": 0.03, "Nd": 0.01, "Sc": 0.0}, "lowest_empty_state_shares": {"Si": 0.0, "O": 0.41, "Hf": 0.59, "Nd": 0.0, "Sc": 0.0}, "threshold_shift_V": -1.187, "largest_force_left_eV_per_angstrom": 0.095, "dopants": {"Nd": {"effective_coordination_number": 4.8, "oxygen_bond_angstrom": 2.371, "share_of_its_oxygens_on_Si": 0.4, "share_of_its_oxygens_on_Hf": 0.7}, "Sc": {"effective_coordination_number": 4.39, "oxygen_bond_angstrom": 2.017, "share_of_its_oxygens_on_Si": 0.43, "share_of_its_oxygens_on_Hf": 0.57}}, "Si_O_Si_bridges": 43, "oxygens_on_one_Si": 10, "O_O_bonds": 0}, "structure_from_the_learned_potentials": {"cell_angstrom": [10.5, 10.5, 28.0], "elements": "Si Si Si O O O O O Si O O O O O O O O O Si O Si O O O Si O O O O O Si O Si O O Si Si O Si Si Si O O O Si O O O Si O O Si O Si Si O O O O O O O O Si O O O Si Si O Si Si Hf O O Hf Hf O Hf O O O O O O Hf O Hf O Hf Hf O O Hf Hf O O O O Hf O O Hf O O O O Hf Hf Hf O Hf O O O O O Hf O O O O O Hf O Hf Hf O Hf O O O Hf O Hf O O O O O Hf O O O O Nd O O O Sc O Sc O Nd", "tags": "1010001100100101101101001010101101011000111101100110110100011001010110001221222122211212222212121222111211211122111121211121212211112222212111211111111111", "positions_angstrom": [[5.072, 9.488, 10.613], [5.356, 6.507, 6.02], [5.512, 1.594, 9.375], [4.18, 5.397, 5.859], [1.628, 4.806, 5.787], [1.114, 8.47, 7.954], [4.713, 2.275, 10.622], [3.992, 1.542, 13.214], [8.049, 5.33, 6.232], [6.78, 2.412, 8.684], [10.3, 1.927, 13.079], [6.089, 2.103, 6.168], [2.906, 4.525, 8.083], [2.519, 3.276, 11.727], [0.042, 10.028, 6.155], [7.863, 0.954, 12.699], [4.845, 3.986, 12.588], [6.75, 5.894, 5.426], [3.221, 5.546, 9.309], [3.504, 9.7, 10.167], [1.043, 8.726, 6.362], [5.521, 8.091, 9.906], [2.514, 9.02, 5.802], [9.442, 9.755, 8.488], [0.4, 1.715, 9.683], [4.476, 9.098, 7.706], [0.8, 2.269, 15.541], [7.927, 3.803, 6.74], [10.278, 5.408, 16.779], [8.487, 1.21, 6.937], [9.118, 4.834, 11.503], [8.478, 3.405, 11.855], [0.017, 8.71, 9.112], [8.606, 6.073, 12.404], [3.513, 2.834, 6.146], [1.392, 4.125, 10.982], [10.182, 1.454, 14.66], [0.571, 7.324, 5.701], [4.574, 1.642, 6.519], [4.758, 7.742, 8.54], [4.025, 2.7, 12.045], [0.714, 3.284, 9.804], [5.988, 0.163, 9.977], [9.943, 10.353, 14.718], [0.358, 5.767, 6.14], [1.648, 0.96, 10.389], [0.862, 9.014, 10.476], [5.62, 6.753, 7.602], [9.351, 6.058, 8.666], [1.925, 5.513, 10.303], [8.974, 5.056, 9.889], [4.083, 9.208, 6.125], [4.487, 5.274, 10.305], [7.299, 6.258, 13.428], [9.804, 0.37, 7.359], [9.688, 7.4, 9.5], [4.896, 7.964, 5.401], [0.142, 5.61, 7.761], [4.504, 1.344, 8.124], [5.086, 9.355, 12.193], [2.293, 9.663, 12.471], [0.369, 1.413, 8.064], [4.37, 0.25, 5.701], [4.703, 5.5, 11.958], [9.456, 5.36, 5.405], [7.362, 7.64, 14.278], [3.315, 7.041, 8.706], [2.112, 10.019, 10.907], [9.006, 1.856, 12.053], [8.207, 6.273, 7.552], [3.06, 4.377, 6.46], [7.349, 2.369, 7.148], [8.295, 5.773, 18.2], [9.926, 5.235, 22.543], [6.429, 8.042, 22.599], [0.983, 9.46, 18.737], [1.18, 9.193, 22.168], [9.928, 10.485, 22.544], [8.177, 3.942, 22.172], [5.024, 6.87, 16.727], [1.178, 7.723, 20.777], [1.176, 5.199, 20.585], [2.927, 5.235, 22.539], [6.154, 2.177, 15.134], [3.11, 8.776, 15.045], [2.928, 1.359, 21.069], [9.57, 1.385, 10.563], [8.18, 9.192, 22.172], [6.425, 2.792, 22.599], [6.427, 1.356, 21.074], [1.177, 3.943, 22.167], [8.175, 2.472, 20.786], [2.888, 3.87, 14.731], [2.929, 6.609, 21.069], [8.347, 0.143, 18.43], [4.686, 10.448, 20.586], [6.448, 6.273, 18.955], [2.929, 8.045, 22.594], [4.683, 5.199, 20.587], [4.678, 3.943, 22.169], [0.988, 10.416, 17.06], [2.799, 1.285, 18.999], [4.777, 5.504, 18.211], [8.178, 7.722, 20.783], [7.793, 9.928, 16.521], [7.973, 7.23, 16.871], [8.177, 5.196, 20.589], [6.471, 8.331, 16.039], [1.201, 5.696, 18.292], [3.244, 7.982, 16.862], [4.68, 7.723, 20.781], [9.926, 1.357, 21.072], [3.044, 9.18, 18.575], [1.636, 3.794, 17.7], [5.032, 9.309, 17.145], [5.786, 9.847, 14.693], [8.177, 10.447, 20.589], [1.316, 4.845, 15.482], [6.427, 5.233, 22.546], [9.969, 1.231, 18.845], [7.8, 4.056, 17.536], [3.084, 6.372, 18.938], [1.176, 10.448, 20.585], [4.05, 10.008, 13.715], [9.931, 8.044, 22.595], [4.468, 0.208, 18.404], [4.681, 9.193, 22.17], [1.176, 2.472, 20.778], [1.581, 1.817, 17.414], [9.984, 6.393, 19.073], [6.401, 0.856, 18.847], [4.887, 3.914, 17.069], [6.429, 6.606, 21.073], [4.678, 2.474, 20.78], [9.927, 6.608, 21.071], [6.428, 10.483, 22.548], [2.929, 10.486, 22.538], [3.435, 6.317, 12.512], [2.926, 2.795, 22.593], [6.062, 6.25, 12.359], [4.301, 2.818, 15.547], [8.768, 2.069, 15.249], [9.928, 2.794, 22.596], [1.202, 7.782, 17.538], [0.725, 6.444, 14.422], [9.937, 8.332, 15.972], [2.535, 5.966, 16.536], [9.507, 9.048, 18.489], [0.235, 4.773, 11.934], [7.521, 3.574, 15.691], [3.505, 1.352, 16.619], [7.394, 0.603, 14.605], [7.264, 5.019, 14.443], [1.473, 7.219, 12.523]]}, "structure_after_r2SCAN": {"cell_angstrom": [10.5, 10.5, 28.0], "elements": "Si Si Si O O O O O Si O O O O O O O O O Si O Si O O O Si O O O O O Si O Si O O Si Si O Si Si Si O O O Si O O O Si O O Si O Si Si O O O O O O O O Si O O O Si Si O Si Si Hf O O Hf Hf O Hf O O O O O O Hf O Hf O Hf Hf O O Hf Hf O O O O Hf O O Hf O O O O Hf Hf Hf O Hf O O O O O Hf O O O O O Hf O Hf Hf O Hf O O O Hf O Hf O O O O O Hf O O O O Nd O O O Sc O Sc O Nd", "tags": "1010001100100101101101001010101101011000111101100110110100011001010110001221222122211212222212121222111211211122111121211121212211112222212111211111111111", "positions_angstrom": [[5.024, 9.53, 10.598], [5.356, 6.507, 6.02], [5.515, 1.606, 9.366], [4.18, 5.397, 5.859], [1.628, 4.806, 5.787], [1.114, 8.47, 7.954], [4.724, 2.341, 10.575], [3.967, 1.686, 13.144], [8.049, 5.33, 6.232], [6.78, 2.412, 8.684], [10.265, 1.979, 12.829], [6.089, 2.103, 6.168], [2.906, 4.525, 8.083], [2.526, 3.364, 11.629], [0.042, 10.028, 6.155], [7.792, 1.004, 12.497], [4.848, 4.068, 12.566], [6.75, 5.894, 5.426], [3.2, 5.555, 9.302], [3.466, 9.799, 10.118], [1.043, 8.726, 6.362], [5.472, 8.12, 9.916], [2.514, 9.02, 5.802], [9.442, 9.755, 8.488], [0.356, 1.795, 9.646], [4.476, 9.098, 7.706], [0.848, 2.373, 15.209], [7.927, 3.803, 6.74], [10.257, 5.568, 16.536], [8.487, 1.21, 6.937], [9.098, 4.888, 11.463], [8.395, 3.495, 11.826], [0.017, 8.71, 9.112], [8.613, 6.19, 12.265], [3.513, 2.834, 6.146], [1.358, 4.189, 10.941], [10.199, 1.538, 14.419], [0.571, 7.324, 5.701], [4.574, 1.642, 6.519], [4.758, 7.742, 8.54], [4.02, 2.806, 11.961], [0.702, 3.357, 9.748], [5.977, 0.18, 9.968], [9.957, 10.444, 14.476], [0.358, 5.767, 6.14], [1.562, 1.032, 10.403], [0.865, 9.047, 10.458], [5.62, 6.753, 7.602], [9.351, 6.058, 8.666], [1.886, 5.589, 10.274], [8.965, 5.034, 9.845], [4.083, 9.208, 6.125], [4.473, 5.279, 10.276], [7.319, 6.413, 13.279], [9.804, 0.37, 7.359], [9.704, 7.394, 9.503], [4.896, 7.964, 5.401], [0.142, 5.61, 7.761], [4.504, 1.344, 8.124], [5.003, 9.415, 12.17], [2.257, 9.744, 12.433], [0.369, 1.413, 8.064], [4.37, 0.25, 5.701], [4.704, 5.582, 11.91], [9.456, 5.36, 5.405], [7.383, 7.834, 14.038], [3.315, 7.041, 8.706], [2.083, 10.105, 10.877], [8.919, 1.935, 11.892], [8.207, 6.273, 7.552], [3.06, 4.377, 6.46], [7.349, 2.369, 7.148], [8.411, 5.918, 17.903], [10.028, 5.517, 22.195], [6.531, 8.324, 22.25], [1.038, 9.683, 18.442], [1.282, 9.475, 21.819], [10.03, 10.767, 22.196], [8.279, 4.225, 21.824], [5.082, 6.983, 16.432], [1.28, 8.006, 20.429], [1.278, 5.481, 20.237], [3.029, 5.518, 22.19], [6.205, 2.321, 14.866], [3.111, 8.912, 14.935], [3.03, 1.642, 20.72], [9.446, 1.514, 10.383], [8.282, 9.474, 21.823], [6.527, 3.075, 22.251], [6.529, 1.638, 20.726], [1.279, 4.226, 21.818], [8.277, 2.754, 20.437], [2.826, 4.047, 14.477], [3.031, 6.892, 20.72], [8.435, 0.398, 18.094], [4.788, 10.731, 20.238], [6.552, 6.502, 18.622], [3.031, 8.328, 22.246], [4.785, 5.482, 20.239], [4.78, 4.225, 21.821], [1.068, 10.623, 16.763], [2.938, 1.591, 18.645], [4.914, 5.636, 17.93], [8.28, 8.004, 20.434], [7.836, 10.078, 16.261], [8.072, 7.402, 16.603], [8.279, 5.478, 20.24], [6.527, 8.448, 15.833], [1.272, 5.891, 18.0], [3.324, 8.12, 16.726], [4.782, 8.006, 20.432], [10.028, 1.639, 20.723], [3.088, 9.449, 18.33], [1.633, 3.998, 17.339], [5.128, 9.4, 17.008], [5.776, 9.99, 14.569], [8.279, 10.729, 20.241], [1.288, 5.055, 15.207], [6.529, 5.516, 22.198], [10.061, 1.486, 18.503], [7.804, 4.187, 17.337], [3.206, 6.599, 18.569], [1.278, 10.731, 20.236], [4.017, 10.159, 13.69], [10.033, 8.327, 22.246], [4.565, 0.444, 18.079], [4.784, 9.475, 21.821], [1.278, 2.754, 20.429], [1.682, 2.012, 17.052], [10.069, 6.65, 18.747], [6.488, 1.121, 18.502], [4.938, 4.088, 16.718], [6.531, 6.889, 20.724], [4.78, 2.756, 20.431], [10.029, 6.89, 20.722], [6.53, 10.765, 22.199], [3.031, 10.768, 22.189], [3.448, 6.402, 12.451], [3.028, 3.078, 22.244], [6.072, 6.338, 12.227], [4.337, 3.024, 15.166], [8.807, 2.172, 15.048], [10.03, 3.077, 22.248], [1.259, 7.983, 17.29], [0.65, 6.724, 14.216], [9.989, 8.485, 15.763], [2.505, 6.169, 16.22], [9.566, 9.291, 18.19], [0.209, 4.806, 11.914], [7.544, 3.686, 15.493], [3.598, 1.504, 16.223], [7.393, 0.714, 14.422], [7.292, 5.207, 14.329], [1.524, 7.37, 12.352]]}, "notes_on_the_results": {"known_limit": "Where our DFT code holds a lanthanide's 4f shell in the core, it uses pslibrary's PAW files with an added f projector. That projector was set by agreement with VASP, so a repeat in VASP isn't wholly independent. "}, "run_times": ["melt and quench of 2 cells with the learned potential PET-MAD, 64 runs (154 atoms): 2,997 to 4,966 s each on 4 vCPUs (AMD EPYC, Intel Xeon).", "r²SCAN relaxation in our DFT code, 128 runs (154 atoms): 98 to 805 s each on 16 vCPUs (AMD EPYC, Intel Xeon).", "HSE06 single point in our DFT code, 4 runs (154 atoms): 372 to 585 s each on 16 vCPUs (AMD EPYC)."]}